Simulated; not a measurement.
{"formula": "Ag2MgSiSe3S", "space_group": "Cm", "property": "surface energy and band edges", "of": {"face": "(1 1 0)", "terminations": ["half a plane of Mg, with Se at 0.79 Å beneath it as cut", "half a plane of Mg, with Se at 0.86 Å beneath it as cut"]}, "method": {"name": "r²SCAN on a slab", "program": "dft"}, "notes": ["The cut leaves half of one plane on each side, and a face that ends in a whole plane can have very different values.", "The cut breaks 5.3 Ag–Se (2.65 to 2.66 Å), 4.0 Mg–Se (2.60 to 2.62 Å) and 1.3 Mg–S (2.49 Å) bonds per nm², for the two new faces together.", "The slab's two sides differ, so its energy and stress are their means, and any pair of numbers is in the order of the terminations.", "The slab is bare and stoichiometric. A learned potential (PET-OMat) chose its cut and starting positions, from which r²SCAN relaxed it, with its middle held.", "The remaining notes are on the crystal's structure and ground state.", "r²SCAN puts Cu's and Ag's filled d levels too high, so such a compound's gap is typically 0.6 to 1.1 eV too narrow, and can close."], "caution": "Some of these results are doubtful; see the notes after them.", "structure": {"cell": {"a": 7.998, "b": 8.095, "c": 7.183, "beta": 123.52}, "sites": [["Ag", "4b", 0, 0.2327, 0], ["Mg", "2a", 0.4898, 0, 0.482], ["Si", "2a", 1.0006, 0, 0.4858], ["Se", "2a", 0.6573, 0, 0.2548], ["Se", "4b", 0.1082, 0.2273, 0.7121], ["S", "2a", 0.1167, 0, 0.2787]], "relaxed_in": "r²SCAN", "starting_structure": "a calculated one from the Open Quantum Materials Database", "slab": {"atoms": 48, "thickness_A": 15.4, "surface_cell": {"a": 7.18, "b": 10.85, "gamma": 104.8}}}, "values": {"mean_surface_energy_J_per_m2": null, "ionisation_energy_eV": null, "electron_affinity_eV": null}, "ground_state": {"method": "r²SCAN", "program": "dft", "energy_above_hull_meV_per_atom": 54, "magnetic_order": "none"}, "notes_on_the_results": {"notes": ["More than 3.5 Å below the face, neighbouring atoms move 0.5 Å against each other as the slab relaxes, so it may no longer be a piece of this crystal. So its figures are unreliable, and none is given as a value."], "on_the_method": {"known_error": "None applies, since it gives no value."}}, "run_times": {"this_property": ["The learned potential PET-OMat, first guess at the structure, which DFT may not use (8 atoms): 8 s on 4 vCPUs (Intel Xeon).", "The learned potential PET-OMat, screening and relaxations of candidate slabs, 3 runs (at most 128 atoms): from 1.9 min (1 face) to 4.4 min (13 faces) on 16 vCPUs (AMD EPYC), summing to 8.7 min.", "r²SCAN single point, 4 runs (cell with vacuum): from 25 s (32 atoms, 16 k-points) to 52 s (64 atoms, 6 k-points) on 16 vCPUs (AMD EPYC), summing to 2.5 min.", "r²SCAN single point, 7 runs: from 10 s (8 atoms, 80 k-points) to 67 s (48 atoms, 6 k-points, cell with vacuum) on 4 vCPUs, summing to 4.2 min.", "r²SCAN relaxation in a fixed cell, 3 runs (cell with vacuum): from 37 s (24 atoms, 9 k-points, 4 steps) to 3.7 min (48 atoms, 6 k-points, 6 steps) on 4 vCPUs, summing to 6.4 min.", "r²SCAN relaxation in a fixed cell (32 atoms, 9 k-points, cell with vacuum, 6 steps): 31 s on 16 vCPUs (AMD EPYC).", "r²SCAN single point with band energies (32 atoms, 16 k-points, bands at 38 k-points, cell with vacuum): 79 s on 16 vCPUs (AMD EPYC).", "r²SCAN single point with band energies, 2 runs (8 atoms, bands at 1 k-point): 8 s (36 k-points) and 11 s (75 k-points) on 4 vCPUs (AMD EPYC).", "HSE06 single point with band energies (8 atoms, 75 k-points, bands at 1 k-point): 30 s on 16 vCPUs (AMD EPYC).", "HSE06 single point (24 atoms, 9 k-points, cell with vacuum): 45 s on 16 vCPUs (AMD EPYC).", "Together these used 4.5 vCPU-hours.", "These runs were for 3 cuts of its faces together."]}}